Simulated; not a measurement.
{"formula": "Ni2Cu3Ga", "space_group": "Cmcm", "property": "plasma frequency and Fermi velocity", "method": {"name": "r²SCAN", "program": "The DFT code and BoltzTraP2 26.3.1", "known_error": "In our tests on 28 metals, its plasma frequencies missed the measured ones by 13% in the median and were mostly too high, most of all in the magnets Fe and FeSn, at 1.7 and 2.6 times the measured."}, "notes": ["BoltzTraP2 interpolated the bands from 1746 irreducible k-points. The sums over the Fermi surface are at 300 K, without spin–orbit coupling. The plasma frequency is Drude's, unscreened. All electrons are taken to have one mean free path λ, which isn't calculated. Correlations that make electrons heavier are left out."], "structure": {"cell": {"a": 2.628, "b": 12.796, "c": 8.155}, "sites": [["Ni", "4a", 0, 0, 0], ["Ni", "4c", 0, 0.2092, 0.25], ["Cu", "4c", 0, 0.8751, 0.25], ["Cu", "8f", 0, 0.3316, 0.0012], ["Ga", "4c", 0, 0.5459, 0.25]], "relaxed_in": "r²SCAN", "starting_structure": "a calculated one from the Alexandria database"}, "values": {"plasma_frequency_eV": 5.2, "rms_fermi_velocity_1e5_m_per_s": 5.37, "resistivity_times_mean_free_path_1e-16_ohm_m2": 10.4, "lowest_plasma_frequency_eV": 4.86, "highest_plasma_frequency_eV": 5.66, "resistivity_times_mean_free_path_along_best_axis_1e-16_ohm_m2": 9.48, "resistivity_times_mean_free_path_along_worst_axis_1e-16_ohm_m2": 11.2}, "ground_state": {"method": "r²SCAN", "program": "dft", "energy_above_hull_meV_per_atom": 70, "magnetic_order": "none"}, "notes_on_the_results": {"notes": ["The plasma frequency is 5.66 eV along c, 5.06 along b and 4.86 along a, with a root mean square of 5.20. On their own k-mesh, these sums have 0.41 states per eV and atom at the Fermi level.", "The resistivity times λ is 9.48 × 10⁻¹⁶ Ω m² along c, 10.6 along a and 11.2 along b, with a harmonic mean of 10.4."]}, "run_times": {"this_property": ["r²SCAN single point with band energies, 9 runs (12 atoms, 360 k-points): from 15 s (bands at 102 k-points) to 40 s (bands at 582 k-points) on 16 vCPUs, summing to 3.8 min.", "BoltzTraP2, band interpolation and Boltzmann transport, 4 runs (12 atoms, 10 bands): from 8 s (102 irreducible k-points) to 26 s (1,746 irreducible k-points) on 4 vCPUs (AMD EPYC), summing to 55 s.", "Together these used 64 vCPU-minutes."]}}